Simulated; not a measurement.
{"formula": "U2O2IBr", "space_group": "P4mm", "property": "altermagnetism and spin splitting", "method": {"name": "r²SCAN+rVV10", "program": "dft", "known_error": "Its classing of a given order agreed with a second analysis for all 137 antiferromagnets in our tests, so it is as sure as the calculated order and structure."}, "notes": ["These values belong to the calculated collinear order, which may well not be the real one, and another order would have others.", "The values leave out spin–orbit coupling.", "The remaining notes are on the crystal's structure and ground state.", "A partly filled 5f shell has several states in r²SCAN, and a calculation can end in one that is up to 0.1 eV per atom above the lowest, with another gap and another ranking of the magnetic orders.", "The moments on uranium are the spins alone, without the orbital moment, which opposes the spin and is usually as large or larger. The real moments on uranium, and their order, may be quite different, or they may vanish.", "r²SCAN puts the filled 5f levels of uranium too high and the empty ones too low, so the real gap may be much wider than r²SCAN's, as it was by 1.5 to 2 eV in our tests of three dioxides.", "With spin–orbit coupling a gap in r²SCAN+rVV10 is usually too narrow, so it needn't be nearer the real one than the gap without.", "r²SCAN+rVV10 can choose the wrong magnetic order, or give one to a crystal that really has none."], "caution": "The crystal's structure or ground state is in some doubt; see the notes after the results.", "structure": {"cell": {"a": 4.016, "c": 8.438}, "sites": [["U", "1a", 0, 0, 0], ["U", "1b", 0.5, 0.5, 0.2957], ["O", "2c", 0.5, 0, 0.1494], ["I", "1a", 0, 0, 0.5094], ["Br", "1b", 0.5, 0.5, 0.8262]], "relaxed_in": "r²SCAN+rVV10", "starting_structure": "a calculated one from the Open Quantum Materials Database"}, "values": {"is_altermagnet": false, "largest_spin_moment_within_a_sphere_μB": 2.31}, "ground_state": {"method": "r²SCAN+rVV10", "program": "dft", "energy_above_hull_meV_per_atom": 6, "magnetic_order": "antiferromagnetic"}, "notes_on_the_results": {"notes": ["In the calculated order, spins are opposed in half of the U1–U2 pairs at 3.78 Å and in half of the U1–U1 pairs at 4.02 Å. An element's sites are numbered as they come in the structure. The real crystal's pattern can be another.", "It isn't an altermagnet, since a translation takes one spin's atoms to the other's, which makes the two spins' bands the same at every k-point. None of the orders that were searched is one.", "The remaining notes are on the crystal's structure and ground state.", "In its magnetic order, a distortion strains the crystal by up to 2.0%, which is averaged out in the structure that is given."]}}